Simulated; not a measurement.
{"formula": "SrTi(AsO4)2", "space_group": "C2/m", "property": "electronic permittivity and Born charges", "method": {"name": "HSE06 perturbation theory, with the ions held, on the structure from r²SCAN", "program": "dft", "known_error": "In our tests of HSE06 on 19 crystals without moments, the electronic permittivity was typically 2% from the measured one, and at worst 35% too low."}, "notes": ["The indices and the reflectance, at normal incidence, hold well below the gap and above the vibrations, and the polarisability is by Clausius and Mossotti's relation. A single permittivity is a mean over directions, and the single index and the reflectance follow from the mean electronic permittivity. The principal indices are listed lowest first, and the birefringence is their spread.", "Tensors have x along a and y in the plane of a and b, and a Born tensor is that of the atom at its site's listed position, with a row for each direction of the field. An element's sites are numbered in the structure's order.", "The remaining notes are on the crystal's structure and ground state.", "The gap in r²SCAN is typically 20 to 30% too narrow, by our tests."], "caution": "Some of these results are doubtful; see the notes after them.", "values": {"electronic_permittivity": 3.33, "refractive_index": 1.82, "principal_refractive_indices": [1.781, 1.841, 1.85], "birefringence": 0.068, "reflectance_below_the_gap": 0.085, "electronic_polarisability_Å3_per_formula_unit": 17.3, "electronic_permittivity_tensor": [[3.42, 0, 0.03], [0, 3.39, 0], [0.03, 0, 3.18]], "born_charges_e": [{"site": "Sr", "mean": 2.62, "tensor": [[2.44, 0, 0.13], [0, 2.28, 0], [-0.38, 0, 3.13]]}, {"site": "Ti", "mean": 5.65, "tensor": [[6.46, 0, -1.43], [0, 5.92, 0], [1.17, 0, 4.57]]}, {"site": "As", "mean": 4.02, "tensor": [[4.16, 0, 0.79], [0, 4.45, 0], [-0.34, 0, 3.45]]}, {"site": "O1", "mean": -2.18, "tensor": [[-3.89, 0, -1.12], [0, -1.18, 0], [-1.01, 0, -1.47]]}, {"site": "O2", "mean": -1.65, "tensor": [[-1.67, 0, 0.15], [0, -1.34, 0], [0.46, 0, -1.93]]}, {"site": "O3", "mean": -2.16, "tensor": [[-1.52, -0.91, 0.41], [-0.81, -3.01, 0.97], [0.25, 0.65, -1.95]]}]}, "structure": {"cell": {"a": 8.223, "b": 5.46, "c": 7.42, "beta": 93.28}, "sites": [["Sr", "2a", 0, 0, 0], ["Ti", "2c", 0, 0, 0.5], ["As", "4i", 0.3685, 0, 0.7166], ["O", "4i", 0.2293, 0, 0.5412], ["O", "4i", 0.3012, 0, 0.9222], ["O", "8j", 0.0136, 0.2463, 0.3058]], "relaxed_in": "r²SCAN", "starting_structure": "a calculated one, made by putting other elements into a structure from the Materials Project or the Crystallography Open Database and relaxing it with the learned potential PET-OMat"}, "ground_state": {"method": "r²SCAN", "program": "dft", "energy_above_hull_meV_per_atom": 14, "magnetic_order": "none"}, "notes_on_the_results": {"notes": ["The structure's stability wasn't tested in HSE06. In r²SCAN a vibration at Γ is imaginary, at 32i cm⁻¹."]}, "run_times": {"this_property": ["HSE06 single point (12 atoms, 30 k-points): 15 s on 16 vCPUs (AMD EPYC).", "HSE06 DFPT permittivity and Born charges with their ground state (12 atoms, 30 k-points, further k-points of its own for the field's response): 64 s on 16 vCPUs (Intel Xeon 6975P-C).", "Together these used 21 vCPU-minutes."]}}